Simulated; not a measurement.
{"material": "amorphous SiO₂/largely crystalline HfO₂ with an oxide layer of 75% Ba and 25% Ti", "family": "dipole layers between amorphous silica and largely crystalline hafnia", "design": {"dopant": "Ba", "codopant": "Ti", "share": 25}, "added_cations_1e14_per_cm2": {"Ba": 5.44, "Ti": 1.81}, "method": "Learned potentials made this structure. NEP89 quenched the two films, and PET-MAD relaxed them, and then, with every mass set to 25 u, melted the middle of the stack at 5000 K, held it at 3200 K for 4.5 ps, cooled it to 1400 K in 9 ps and then to 100 K, and relaxed it. r²SCAN at 500 eV (PAW, Γ point, dipole correction) then relaxed it for up to 12 steps, towards 0.12 eV/Å. Atoms tagged 0 stayed where the potentials put them, and those tagged 2 moved as one body. The undoped stacks' and crystalline oxides' values were calculated beforehand in the DFT code, with the same PAW files. A threshold shift is the vacuum step of a blank, which is the same stack with a layer of HfO₂, less this stack's.", "check_against_measurements": "This method missed its check: for six elements, differences between mean shifts were 0.32 V off, where 0.25 was allowed and predicting no change gives 0.44. That supports a large change's direction, and not its size. The other quantities are unchecked. No measured shift was compared for Ba. Measured with Ti alone, in other stacks: about +0.25 V for 1 nm of its oxide (Maeng et al., Applied Physics Letters 96, 082905, 2010).", "limits": "There is no silicon channel, gate metal or fixed charge, and the layer was put at the interface by hand. The potentials have no explicit long-range electrostatics. PET-MAD's energies favour large dipoles more than r²SCAN's do, so it probably exaggerates differences between layers. The slab's free faces can set its gap. The melt's height is fixed by an assumed volume for each oxide, which the added thickness mostly repeats.", "note": "This is one small glass. Its step scatters from glass to glass by 0.6 to 1.2 V, depending on the layer, so only the mean of many is a prediction. A state's shares are as the DFT code divides it among the atoms, and another division would give other shares.", "zero_of_the_shifts": "The blank only adds HfO₂ to HfO₂, which should shift nothing, yet its vacuum step lies 0.26 ± 0.05 V from that of the stack with no layer, for an unknown cause. So the zero of these shifts is unsure by about that much, and those from the blank were mostly more negative than the measured ones.", "threshold_shift_of_all_cells_V": {"mean": -1.033, "standard_error": 0.081, "cells": 127, "mean_from_the_stack_with_no_layer": -0.768}, "r2SCAN": {"vacuum_step_hafnia_less_silica_eV": -1.124, "slab_gap_eV": 3.661, "highest_filled_state_shares": {"O": 0.94, "Si": 0.0, "Hf": 0.05, "Ti": 0.0, "Ba": 0.0}, "lowest_empty_state_shares": {"O": 0.23, "Si": 0.01, "Hf": 0.03, "Ti": 0.72, "Ba": 0.02}, "threshold_shift_V": -0.52, "largest_force_left_eV_per_angstrom": 0.117, "dopants": {"Ba": {"effective_coordination_number": 6.08, "oxygen_bond_angstrom": 2.735, "share_of_its_oxygens_on_Si": 0.36, "share_of_its_oxygens_on_Hf": 0.76}, "Ti": {"effective_coordination_number": 4.31, "oxygen_bond_angstrom": 1.878, "share_of_its_oxygens_on_Si": 0.12, "share_of_its_oxygens_on_Hf": 0.75}}, "Si_O_Si_bridges": 44, "oxygens_on_one_Si": 8, "O_O_bonds": 0}, "structure_from_the_learned_potentials": {"cell_angstrom": [10.5, 10.5, 29.0], "elements": "O Si Si O O Si Si O O Si O O Si O O O O O Si O O O O O O O O O Si O O Si O O O Si Si O O O Si O O O Si O O Si O O Si Si Si O Si O O O O Si O O Si Si Si O Si Si O O O O O O Hf O Hf Hf O O O O Hf Hf O Hf O O O O O O Hf Hf O O Hf Hf O O Hf O O Hf Hf O O O O Hf Hf O O Hf O O Hf O O O O O Hf O O Hf O Hf O Hf O O O O Hf O O O Hf O O O O Hf O O O O Ti Ba O O O Ba Ba Ba Ti Ba O O O Ba", "tags": "011101000001011010001111010101010000000011110111101000111001010111011001112211222121221112221211221122122221111211211122121212111222221211221121111111111111111111", "positions_angstrom": [[0.079, 10.281, 7.518], [6.541, 1.587, 11.232], [7.314, 6.005, 10.395], [1.408, 3.6, 9.655], [1.404, 2.57, 7.315], [7.089, 3.48, 8.901], [5.028, 10.358, 6.883], [2.867, 2.865, 5.204], [10.083, 4.404, 7.538], [9.795, 4.608, 5.927], [2.537, 8.238, 8.287], [7.166, 5.145, 11.72], [1.362, 2.436, 5.693], [0.081, 5.172, 14.38], [3.434, 0.418, 10.551], [9.0, 10.304, 5.359], [8.728, 6.891, 10.444], [5.268, 10.115, 8.462], [1.043, 3.939, 8.114], [8.203, 4.44, 5.576], [8.652, 9.314, 9.339], [6.188, 7.154, 10.269], [10.106, 3.607, 11.267], [0.461, 8.481, 10.025], [4.459, 1.349, 6.579], [9.395, 8.988, 11.978], [0.972, 0.906, 5.303], [4.172, 8.556, 10.217], [0.024, 10.211, 5.881], [1.601, 4.977, 12.182], [4.045, 9.175, 6.35], [2.832, 0.246, 12.081], [6.815, 3.069, 7.359], [0.403, 8.743, 5.36], [2.076, 5.134, 7.72], [9.358, 0.05, 8.571], [3.682, 5.298, 7.942], [0.218, 3.483, 5.166], [10.279, 6.094, 5.477], [7.656, 1.917, 5.24], [4.588, 7.027, 10.516], [1.428, 9.911, 12.228], [5.808, 1.927, 12.625], [2.736, 1.706, 12.826], [0.621, 7.326, 6.1], [3.987, 5.743, 9.534], [8.603, 3.11, 9.254], [4.729, 10.049, 9.998], [6.056, 0.097, 10.792], [2.228, 7.192, 5.889], [0.281, 8.971, 12.886], [4.264, 2.882, 6.051], [7.805, 0.562, 6.105], [8.265, 0.832, 7.65], [9.294, 2.364, 10.485], [6.153, 2.668, 10.008], [7.034, 5.089, 9.058], [6.435, 10.212, 6.1], [4.238, 3.925, 7.308], [1.197, 5.958, 13.454], [4.31, 6.599, 7.188], [0.615, 7.354, 12.842], [3.308, 7.849, 6.898], [0.835, 4.641, 10.772], [1.166, 7.478, 8.978], [9.978, 1.066, 9.744], [7.058, 3.302, 5.788], [9.381, 8.383, 10.451], [4.174, 6.712, 12.014], [5.545, 3.432, 5.171], [0.199, 7.421, 7.684], [8.155, 1.739, 11.469], [1.416, 7.806, 16.886], [7.056, 8.24, 15.587], [4.268, 3.715, 22.308], [0.386, 3.718, 23.782], [5.516, 9.161, 19.518], [4.251, 0.451, 17.062], [5.683, 5.47, 21.825], [3.154, 5.464, 22.02], [2.828, 0.213, 23.831], [0.944, 6.057, 9.898], [6.932, 1.964, 23.408], [10.409, 5.538, 19.672], [8.405, 5.465, 22.02], [6.932, 8.963, 23.408], [4.032, 2.255, 18.055], [7.0, 8.125, 18.548], [7.093, 3.204, 16.368], [8.077, 7.213, 23.832], [5.637, 3.718, 23.78], [5.681, 1.968, 21.823], [2.895, 4.025, 18.438], [1.683, 8.962, 23.41], [5.661, 5.623, 14.491], [1.807, 5.663, 19.217], [1.682, 5.464, 23.411], [4.269, 7.215, 22.309], [3.019, 0.784, 15.529], [9.974, 5.197, 17.736], [1.682, 1.964, 23.408], [0.387, 0.217, 23.782], [4.349, 3.815, 20.165], [9.52, 3.715, 22.308], [9.519, 7.216, 22.308], [0.386, 7.219, 23.784], [0.432, 1.968, 21.825], [9.609, 3.748, 20.179], [9.878, 0.109, 20.066], [0.793, 5.964, 16.244], [5.74, 5.422, 19.64], [3.155, 8.964, 22.02], [10.478, 9.454, 14.402], [8.119, 4.107, 17.897], [8.078, 0.213, 23.831], [0.565, 0.112, 16.866], [4.457, 1.274, 14.087], [4.066, 9.21, 17.98], [2.827, 7.211, 23.833], [3.154, 1.966, 22.019], [9.152, 9.029, 17.606], [8.404, 8.965, 22.02], [5.562, 4.433, 15.999], [2.828, 3.714, 23.834], [9.592, 7.197, 15.93], [9.518, 0.215, 22.307], [4.327, 0.214, 20.234], [5.407, 1.939, 19.606], [9.28, 2.378, 17.875], [4.268, 0.215, 22.307], [5.636, 0.219, 23.781], [0.434, 5.469, 21.826], [8.405, 1.966, 22.018], [5.636, 7.218, 23.784], [8.615, 9.078, 19.556], [0.433, 8.968, 21.824], [4.72, 5.078, 17.82], [5.504, 0.264, 15.471], [6.933, 5.464, 23.41], [5.683, 8.968, 21.825], [4.714, 7.24, 20.101], [6.726, 3.343, 19.183], [8.078, 3.714, 23.833], [10.358, 1.996, 19.478], [7.341, 5.684, 16.679], [7.644, 5.619, 19.292], [7.16, 10.241, 20.103], [4.483, 3.13, 14.911], [0.139, 9.03, 16.291], [2.018, 8.504, 19.434], [9.724, 7.372, 20.134], [1.978, 4.356, 16.7], [5.983, 0.612, 18.149], [1.139, 2.215, 15.208], [8.115, 6.316, 13.774], [4.391, 7.898, 14.436], [7.891, 7.479, 16.864], [4.578, 4.295, 12.382], [2.265, 6.301, 14.603], [3.985, 10.028, 12.99], [1.589, 2.659, 19.062], [7.828, 0.68, 16.351]]}, "structure_after_r2SCAN": {"cell_angstrom": [10.5, 10.5, 29.0], "elements": "O Si Si O O Si Si O O Si O O Si O O O O O Si O O O O O O O O O Si O O Si O O O Si Si O O O Si O O O Si O O Si O O Si Si Si O Si O O O O Si O O Si Si Si O Si Si O O O O O O Hf O Hf Hf O O O O Hf Hf O Hf O O O O O O Hf Hf O O Hf Hf O O Hf O O Hf Hf O O O O Hf Hf O O Hf O O Hf O O O O O Hf O O Hf O Hf O Hf O O O O Hf O O O Hf O O O O Hf O O O O Ti Ba O O O Ba Ba Ba Ti Ba O O O Ba", "tags": "011101000001011010001111010101010000000011110111101000111001010111011001112211222121221112221211221122122221111211211122121212111222221211221121111111111111111111", "positions_angstrom": [[0.079, 10.281, 7.518], [6.585, 1.552, 11.164], [7.355, 6.007, 10.314], [1.427, 3.576, 9.639], [1.404, 2.57, 7.315], [7.121, 3.494, 8.88], [5.028, 10.358, 6.883], [2.867, 2.865, 5.204], [10.083, 4.404, 7.538], [9.795, 4.608, 5.927], [2.537, 8.238, 8.287], [7.193, 5.073, 11.582], [1.362, 2.436, 5.693], [0.475, 4.914, 14.342], [3.429, 0.37, 10.483], [9.0, 10.304, 5.359], [8.763, 6.896, 10.444], [5.268, 10.115, 8.462], [1.043, 3.939, 8.114], [8.203, 4.44, 5.576], [8.674, 9.342, 9.403], [6.23, 7.148, 10.183], [10.114, 3.653, 11.239], [0.479, 8.477, 10.029], [4.459, 1.349, 6.579], [9.467, 8.921, 12.052], [0.972, 0.906, 5.303], [4.198, 8.51, 10.193], [0.024, 10.211, 5.881], [1.755, 4.945, 12.062], [4.045, 9.175, 6.35], [2.859, 0.121, 12.017], [6.815, 3.069, 7.359], [0.403, 8.743, 5.36], [2.076, 5.134, 7.72], [9.358, 0.05, 8.571], [3.682, 5.298, 7.942], [0.218, 3.483, 5.166], [10.279, 6.094, 5.477], [7.656, 1.917, 5.24], [4.642, 6.989, 10.479], [1.478, 9.768, 12.194], [5.853, 1.871, 12.547], [2.773, 1.553, 12.803], [0.621, 7.326, 6.1], [4.014, 5.709, 9.521], [8.633, 3.12, 9.232], [4.746, 10.009, 9.988], [6.101, 0.058, 10.744], [2.228, 7.192, 5.889], [0.37, 8.856, 12.936], [4.264, 2.882, 6.051], [7.805, 0.562, 6.105], [8.265, 0.832, 7.65], [9.327, 2.379, 10.457], [6.193, 2.651, 9.964], [7.09, 5.108, 8.963], [6.435, 10.212, 6.1], [4.238, 3.925, 7.308], [1.425, 5.86, 13.392], [4.31, 6.599, 7.188], [0.669, 7.229, 12.891], [3.308, 7.849, 6.898], [0.877, 4.642, 10.729], [1.169, 7.482, 8.97], [10.011, 1.086, 9.718], [7.058, 3.302, 5.788], [9.415, 8.387, 10.493], [4.286, 6.642, 11.977], [5.545, 3.432, 5.171], [0.199, 7.421, 7.684], [8.196, 1.731, 11.44], [1.8, 7.568, 16.8], [7.471, 7.92, 15.324], [4.79, 3.226, 21.96], [0.908, 3.229, 23.434], [5.904, 8.662, 19.151], [4.549, 0.042, 16.858], [6.205, 4.981, 21.477], [3.676, 4.976, 21.672], [3.35, -0.275, 23.482], [0.942, 6.053, 9.869], [7.453, 1.475, 23.06], [10.697, 5.019, 19.337], [8.927, 4.977, 21.672], [7.454, 8.475, 23.06], [4.538, 1.857, 17.807], [7.443, 7.587, 18.338], [7.483, 2.867, 15.856], [8.599, 6.725, 23.484], [6.159, 3.229, 23.432], [6.203, 1.479, 21.475], [3.372, 3.663, 18.202], [2.205, 8.474, 23.062], [5.923, 5.366, 14.298], [2.113, 5.239, 18.852], [2.204, 4.975, 23.062], [4.791, 6.727, 21.961], [3.2, 0.515, 15.458], [10.42, 4.673, 17.349], [2.204, 1.476, 23.06], [0.908, -0.271, 23.433], [4.896, 3.372, 19.844], [10.042, 3.226, 21.96], [10.04, 6.728, 21.96], [0.908, 6.731, 23.436], [0.954, 1.48, 21.476], [10.141, 3.133, 19.774], [10.274, -0.344, 19.787], [1.296, 5.689, 16.164], [6.302, 4.953, 19.333], [3.677, 8.475, 21.672], [10.685, 9.388, 14.474], [8.564, 3.637, 17.428], [8.6, -0.275, 23.483], [1.043, -0.274, 17.276], [4.534, 1.071, 13.968], [4.47, 8.713, 17.648], [3.349, 6.723, 23.485], [3.676, 1.478, 21.671], [9.4, 8.82, 17.346], [8.926, 8.477, 21.672], [5.897, 4.1, 15.73], [3.35, 3.225, 23.486], [10.055, 6.956, 15.847], [10.04, -0.273, 21.959], [4.76, -0.258, 19.874], [5.967, 1.425, 19.262], [9.734, 1.911, 17.297], [4.789, -0.273, 21.959], [6.158, -0.27, 23.433], [0.955, 4.981, 21.478], [8.926, 1.477, 21.67], [6.158, 6.73, 23.436], [8.984, 8.671, 19.328], [0.955, 8.48, 21.476], [5.203, 4.708, 17.582], [5.666, -0.078, 15.159], [7.455, 4.975, 23.062], [6.205, 8.479, 21.477], [5.196, 6.74, 19.784], [7.209, 2.856, 18.721], [8.6, 3.225, 23.484], [10.85, 1.383, 18.852], [7.796, 5.329, 16.353], [8.249, 5.068, 18.957], [7.516, 9.858, 19.77], [4.626, 2.911, 14.78], [0.517, 8.797, 16.319], [2.409, 8.106, 19.246], [10.145, 6.921, 19.79], [2.578, 4.134, 16.431], [6.393, 0.092, 17.752], [1.359, 2.101, 15.288], [8.438, 5.795, 13.634], [4.79, 7.743, 14.294], [8.309, 7.132, 16.605], [4.61, 4.192, 12.298], [2.574, 6.227, 14.44], [4.053, 9.871, 12.83], [2.028, 2.238, 18.5], [8.076, 0.228, 15.766]]}, "run_times": ["melt and quench of 2 cells with the learned potential PET-MAD, 64 runs (162 atoms): 2,388 to 5,431 s each on 4 vCPUs (AMD EPYC, Intel Xeon).", "r²SCAN relaxation, 127 runs (162 atoms): 102 to 823 s each on 16 vCPUs (AMD EPYC, Intel Xeon).", "HSE06 single point, 4 runs (162 atoms): 502 to 1,070 s each on 16 vCPUs (AMD EPYC, Intel Xeon)."]}